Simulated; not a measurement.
{"formula": "CdNpCl6", "space_group": "C2/m", "property": "magnetic ground state among collinear orders", "method": {"name": "r²SCAN+rVV10", "program": "dft", "known_error": "On compounds of Ce, Yb and the actinides in our tests, it told rightly whether a magnet has a net moment or is an antiferromagnet in 29 of 41, and gave moments to 30 of 43 that have no magnetic order."}, "notes": ["The moments are spins alone, and a site's is that within a sphere whose radius is about 0.4 of its atom's shortest bond.", "The values with spin–orbit coupling rest on a further run, with no atom moved and the spins started along c. All the others leave it out. A small change in an actinide's spin doesn't show that the coupling matters little.", "A partly filled 5f shell has several states in r²SCAN, and a calculation can end in one that is up to 0.1 eV per atom above the lowest, with another gap and another ranking of the magnetic orders.", "The moments on neptunium are the spins alone, without the orbital moment, which opposes the spin and is usually as large or larger. The real moments on neptunium, and their order, may be quite different, or they may vanish.", "The fillings of the 5f orbitals in these states weren't compared, so some of the difference between them may not be a coupling of the spins.", "r²SCAN puts the filled 5f levels of neptunium too high and the empty ones too low, so the real gap may be much wider than r²SCAN's, as it was by 1.5 to 2 eV in our tests of three dioxides.", "With spin–orbit coupling a gap in r²SCAN+rVV10 is usually too narrow, so it needn't be nearer the real one than the gap without."], "caution": "Some of these results are doubtful; see the notes after them.", "values": {"magnetic_order": "antiferromagnetic", "kind_of_order_is_decided_in_this_method": true, "net_moment_μB_per_formula_unit": 0.0, "site_moments_μB": {"Np": [2.85, -2.85]}, "with_spin_orbit": {"sizes_of_spin_moments_μB": {"Np": 2.71}}, "without_it_on_the_same_k_points": {"sizes_of_spin_moments_μB": {"Np": 2.85}}, "list_of_orders": [{"order": "the ground state's order (spins opposed in half of the Np–Np pairs at 6.36 Å and none at 6.53 Å)", "energy_meV_per_magnetic_atom": -158}, {"order": "spins opposed in half of the Np–Np pairs at 6.36 Å and all at 6.53 Å", "energy_meV_per_magnetic_atom": -154}, {"order": "spins opposed in all of the Np–Np pairs at 6.36 Å and all at 6.53 Å", "energy_meV_per_magnetic_atom": -3.9}, {"order": "parallel spins", "energy_meV_per_magnetic_atom": 0}]}, "structure": {"cell": {"a": 6.488, "b": 10.974, "c": 6.484, "beta": 107.95}, "sites": [["Cd", "2a", 0, 0, 0], ["Np", "2d", 0, 0.5, 0.5], ["Cl", "4i", 0.2526, 0, 0.7453], ["Cl", "8j", 0.2495, 0.1638, 0.2479]], "relaxed_in": "r²SCAN+rVV10", "starting_structure": "a calculated one from the Alexandria database"}, "ground_state": {"method": "r²SCAN+rVV10", "program": "dft", "energy_above_hull_meV_per_atom": 27}, "notes_on_the_results": {"notes": ["By their coarse meshes of k-points, the list's energies can be several meV off.", "Spins are opposed in half of the Np–Np pairs at 6.37 Å and in half at 6.49 Å. The spins form alternating (110) layers, 5.4 Å apart. With its spins parallel, the net moment is 3.00 μB per formula unit, which counts the spin outside the spheres too.", "This is the lowest state found from 11 collinear starts. The list's distances and energies, per Np, are from rougher runs with fewer k-points, on the structure relaxed from parallel spins. With the two compared states relaxed and with the full k-points, this state lies 156 meV per Np below parallel spins. The list leaves out further states, from +0.2 up."]}}